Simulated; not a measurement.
{"fragment": "CH3C(CH2)CH3", "formula": "C4H8", "covered_by": "N*, 9 in the cell, or 7.2 a nm²", "face": "tetragonal WSi₂(112)", "about": "Part of a network of reactions for the thermal atomic layer deposition of WSi2 on itself. The slab was cut from the crystal at rev-vdW-DF2's lattice (a = 3.226, c = 7.858 Å), and is 8.4 Å thick, with its lowest 57% of atoms held and Si outermost. In rev-vdW-DF2 it had the lowest surface energy of 19 endings of 9 low-index faces that aren't polar, each in its smallest cell, at chemical potentials midway between those of the film's equilibria with its two neighbouring solids. In rev-vdW-DF2's tests of this slab with Cl, CO and an adatom, a finer k-mesh than the energies' moved an energy of adsorption by up to 0.005 eV (0.3%), a wider cell (where the site was the same) by 0.04 eV (2.4%), and more held layers by 0.09 eV (5.5%), where the percentages are of those energies' mean size. Its outer atoms shift off their symmetric places, in patterns that lie within 0.02 eV a cell of one another. The film is taken to be this form of the crystal, though it may grow in another, or be amorphous.", "method": "Plane-wave PAW DFT in our DFT code. rev-vdW-DF2 made the structures and vibrations, from starts that learned potentials proposed, and r²SCAN+rVV10, optB88-vdW and RPBE are single points on those structures. optB88-vdW is close kin to rev-vdW-DF2, so their agreement shows little. RPBE has no dispersion, so it binds large fragments too weakly, to the slab and to each other. A star marks what is adsorbed. Energies are electronic, with no zero-point energy unless they say so. PET-MAD ran with D3 dispersion. The slab is W24Si60, with its lowest 48 atoms held, in a cell of 1.24 nm² by 25 Å, with a dipole correction. Its k-mesh is 2×2 shifted for structures and 3×3 for energies, which are extrapolated from a Gaussian smearing of 0.2 eV. Each energy had a search for lower electronic states. rev-vdW-DF2's also tested for a magnet, and the other methods have spin only where it found one. In a bond or a structure the slab's atoms are marked (s) and the layer's (l), and z is from the slab's highest atom under the layer alone. Atoms count as bonded within 1.22 times the sum of their covalent radii plus 0.1 Å, and hollows of different stacking aren't told apart. Wavenumbers are with the slab held still, so by the reduced mass the stretch of a bond to one of its atoms is too low, by up to about half where that atom is much the lighter. The layer is held still too, so the stretch of a heavy atom's bond to one of its light atoms can be several times too low. The layer's copies are spectators, and whatever the equation names is added to them. Every structure has that same count, which stay whole on the slab but are arranged anew, and its energy is taken against the layer alone, as its own search arranged it, which needn't be the lowest way. What is added can squeeze the spectators into the rest of a small cell, which can cost more than on a wide face at this coverage. Only a metal atom that is added, bare or in a complex, may bond to spectators, and not if one of its ligands is their like. Any other bond to one counts as another species, and so as another step. Whether such a layer would form, or last at a process's temperature, isn't tested here.", "the_layer_alone_in_rev-vdW-DF2": {"copies_by_their_bonds": {"N to 2 Si and 1 W": 7, "N to 3 Si": 2}, "it_rebuilds_the_face": "It moves atoms of the slab by up to about 1.2 Å."}, "known_errors": ["Against 9 binding energies of H, O and small molecules on Ru, Rh and Ir, derived from measurements, the mean absolute error was 0.33 eV (29% of the mean size) in rev-vdW-DF2, 0.49 (43%) in r²SCAN+rVV10, 0.33 (29%) in optB88-vdW and 0.29 (25%) in RPBE. In rev-vdW-DF2, all of them were too strong. RPBE's error is mostly that of NH₃ and two alkanes, which it binds too weakly or not at all. In rev-vdW-DF2, 7 differences between them of over 0.2 eV (0.61 on average) were 25% off, and 100% had the right sign. So rev-vdW-DF2 missed our pass mark (0.2 eV and 25%, with differences under 50% off and 85% right in sign). Trends between faces are barely tested. No measured case had a halogen, a precursor or a large ligand, or was on Mo or a compound.", "That check is of clean faces. Among spectators only two values were checked, water's binding among O on Ru and CO's barrier to burning among O on Rh (with 0.44 of a layer, against the measured 0.5), and the mean absolute error was 0.18 eV (20% of the mean size) in rev-vdW-DF2, 0.33 (37%) in r²SCAN+rVV10, 0.18 (21%) in optB88-vdW and 0.27 (30%) in RPBE. These are too few for a pass.", "A lower arrangement may exist. A fragment that is no step's reactant has seldom had such a start.", "Of 161 random states and tops on covered faces, a search twice as long from another seed found one lower by over 0.1 eV for 29 (18%), by 1.12 eV at most, and only a higher one for 25. It found one for 1 of the 2 that had none.", "In 14 random cases with no spin in the narrower cells, VASP's r²SCAN+rVV10 gave the saddles' heights over their two ends within 0.008 eV of this program's on average (1.0% of their mean size), and 0.04 eV at worst."], "search": "The learned potential PET-MAD relaxed 124 starts, and then 64 changes to the lowest. Some were set aside, as it bonded to a spectator (2 starts); one of the slab's atoms left its site (1 start). Another learned potential relaxed the lowest again. DFT relaxed 3 of the proposed structures.", "reaction": "CH3C(CH2)CH3(g) → CH3C(CH2)CH3*", "its_energy_eV": {"covered": {"rev-vdW-DF2": -1.2, "r²SCAN+rVV10": -1.3, "optB88-vdW": -1.33, "RPBE": -0.17, "range": "1.16 eV, 116% of their mean size (0.13 eV without RPBE)", "signs": "agree"}, "clean": {"rev-vdW-DF2": -1.26, "r²SCAN+rVV10": -1.43, "optB88-vdW": -1.26, "RPBE": -0.29}}, "rise_from_the_clean_face_eV": {"rev-vdW-DF2": 0.06, "r²SCAN+rVV10": 0.12, "optB88-vdW": -0.07, "RPBE": 0.12, "range": "0.19 eV, of values near zero (0.19 eV without RPBE)", "signs": "differ"}, "in_rev-vdW-DF2": {"bonded": "C to 1 Si (×2)", "bonded_on_the_clean_face": "C to 1 Si (×2)", "bonds_to_the_slab_Å": {"C1–Si(s)": [1.94], "C4–Si(s)": [1.94]}, "own_bonds_Å": {"C1–C4": 1.56, "C4–C5": 1.54, "C4–C9": 1.53}, "bader_charge_e": -1.16, "bader_charges_e": {"C1": -0.65, "C4": -0.55, "C5": 0.02, "C9": 0.01}, "work_function_eV": {"the_layer_alone": 4.98, "with_it": 4.72}, "to_the_nearest_spectators_Å": ["H11–N(l) 2.22", "C4–N(l) 2.91", "C1–N(l) 3.07"], "structure_Å": "C1 0.00 0.00 1.65; H2 0.65 0.43 2.43; H3 0.04 -1.09 1.79; C4 -1.47 0.48 1.89; C5 -2.18 -0.49 2.85; H6 -2.17 -1.53 2.47; H7 -3.23 -0.20 3.00; H8 -1.68 -0.47 3.83; C9 -1.55 1.89 2.47; H10 -2.59 2.20 2.62; H11 -1.05 2.64 1.84; H12 -1.06 1.90 3.46; Si(s) 0.87 0.41 -0.04; Si(s) -2.34 0.29 0.17; N(l) -0.13 3.13 -0.11; N(l) -2.42 -1.45 -0.08; N(l) 2.22 1.61 0.26"}, "doubts": ["Some of these results are doubtful; see the notes after them."], "notes_on_the_results": {"doubts": ["CH3C(CH2)CH3*, with the layer, moves an atom of the slab by about 1.34 Å, so it doesn't simply lie on the face as that was cut."]}, "run_times": ["a search for a fragment's layers with the learned potential PET-MAD (102 atoms): 2,433 s on 16 vCPUs (AMD EPYC).", "anneals by molecular dynamics, and relaxations with a learned potential, and not DFT (93 atoms): 105 s on one shared H100.", "relaxations with a learned potential, and not DFT, 2 runs (93 to 105 atoms): 2 s each on one shared H100.", "rev-vdW-DF2 relaxation of a slab in our DFT code, 8 runs (93 to 105 atoms): 66 to 246 s each on 16 vCPUs (AMD EPYC, Intel Xeon).", "rev-vdW-DF2 single point on a slab in our DFT code, with a search for lower electronic states, 4 runs (93 to 105 atoms): 45 to 564 s each on 16 vCPUs (AMD EPYC, Intel Xeon).", "a search for a fragment's poses with the learned potential PET-MAD (96 atoms): 698 s on 16 vCPUs (Intel Xeon).", "a search for a fragment's poses among spectators with the learned potential PET-MAD (105 atoms): 590 s on 16 vCPUs (AMD EPYC).", "r²SCAN+rVV10 single point on a slab in our DFT code, with a search for lower electronic states, 2 runs (93 to 105 atoms): 95 to 111 s each on 16 vCPUs (AMD EPYC).", "optB88-vdW single point on a slab in our DFT code, with a search for lower electronic states, 2 runs (93 to 105 atoms): 59 to 130 s each on 16 vCPUs (AMD EPYC, Intel Xeon).", "RPBE single point on a slab in our DFT code, with a search for lower electronic states, 2 runs (93 to 105 atoms): 30 to 39 s each on 16 vCPUs (AMD EPYC).", "rev-vdW-DF2 force constants of an adsorbate by finite differences in our DFT code, 2 runs (105 atoms): 415 to 777 s each on 16 vCPUs (AMD EPYC, Intel Xeon)."]}